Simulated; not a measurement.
{"formula": "YbSb2O4Cl", "space_group": "P4/mmm", "property": "magnetic ground state among collinear orders", "method": {"name": "r²SCAN", "program": "dft", "known_error": "On compounds of Ce, Yb and the actinides in our tests, it told rightly whether a magnet has a net moment or is an antiferromagnet in 29 of 41, and gave moments to 30 of 43 that have no magnetic order. Its competing phases and elements may have used any of our builds. Put on one zero, their energies agreed within 0.13 meV per atom in nine of ten, but about one magnetic run in fifty ended in another state."}, "notes": ["The moments are spins alone, and a site's is that within a sphere whose radius is about 0.4 of its atom's shortest bond.", "The values with spin–orbit coupling rest on a further run, with no atom moved and the spins started along c. All the others leave it out.", "r²SCAN binds trivalent Yb too weakly, by about 0.6 eV for each Yb atom beyond its usual error, and divalent YbCl₂ by 0.4, in our tests against measurement. It also puts Yb's filled 4f levels too high, which narrows the gap of a compound of divalent Yb or closes it.", "The ground state's two gaps alone don't show whether spin–orbit coupling has inverted the bands.", "Beside the open 4f shell of trivalent Ce, Eu or Yb, the gap in r²SCAN usually opens at the 4f levels, and was 4 to 8 times too narrow in our tests on five oxides."], "caution": "Some of these results are doubtful; see the notes after them.", "values": {"magnetic_order": "antiferromagnetic", "kind_of_order_is_decided_in_this_method": true, "net_moment_μB_per_formula_unit": 0.0, "site_moments_μB": {"Yb": [0.91, -0.91]}, "with_spin_orbit": {"sizes_of_spin_moments_μB": {"Yb": 0.84}}, "without_it_on_the_same_k_points": {"sizes_of_spin_moments_μB": {"Yb": 0.91}}, "list_of_orders": [{"order": "the ground state's order (spins opposed in half of the Yb–Yb pairs at 3.75 Å and none at 8.76 Å)", "energy_meV_per_magnetic_atom": -3.1}, {"order": "spins opposed in half of the Yb–Yb pairs at 3.75 Å and all at 8.76 Å", "energy_meV_per_magnetic_atom": -3.1}, {"order": "spins opposed in all of the Yb–Yb pairs at 3.75 Å and all at 8.76 Å", "energy_meV_per_magnetic_atom": -1.8}, {"order": "spins opposed in all of the Yb–Yb pairs at 3.75 Å and none at 8.76 Å", "energy_meV_per_magnetic_atom": -1.8}, {"order": "parallel spins", "energy_meV_per_magnetic_atom": 0}]}, "structure": {"cell": {"a": 3.748, "c": 8.762}, "sites": [["Yb", "1a", 0, 0, 0], ["Sb", "2h", 0.5, 0.5, 0.2769], ["O", "4i", 0, 0.5, 0.1567], ["Cl", "1b", 0, 0, 0.5]], "relaxed_in": "r²SCAN", "starting_structure": "a calculated one from the Alexandria database"}, "ground_state": {"method": "r²SCAN", "program": "dft", "energy_above_hull_meV_per_atom": 0}, "notes_on_the_results": {"notes": ["By their coarse meshes of k-points, the list's energies can be several meV off.", "Spins are opposed in half of the Yb–Yb pairs at 3.75 Å and in all at 5.30 Å. The spins form alternating (100) layers, 3.7 Å apart.", "This is the lowest state found from seven collinear starts. The list's distances and energies, per Yb, are from rougher runs with fewer k-points, on the structure relaxed from parallel spins. With the full k-points, and relaxed only where that promised a gain, this state lies 3.1 meV per Yb below parallel spins. Relaxing this order promised next to no gain, so its structure is the one to which the parallel start relaxed. The list leaves out further states, from +0.1 up."]}}